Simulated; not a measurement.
{"formula": "Ca3Fe4Ga4", "space_group": "I-43m", "property": "magnetocrystalline anisotropy and orbital moments", "method": {"name": "r²SCAN with spin–orbit coupling, by second variation with a local stand-in for r²SCAN's exchange–correlation kernel in the spins' response", "program": "dft", "known_error": "We haven't tested its orbital moments against measurements."}, "notes": ["Orbital moments are means over a site's atoms, within atomic spheres, in second variation, and positive where parallel to the atom's spin.", "The finest k-mesh has 125 points, with 231 empty bands and a smearing of 0.1 eV.", "The remaining notes are on the crystal's structure and ground state.", "r²SCAN puts the magnetic metals Cr, Fe and Co too low in energy beside many of their compounds, so one that has been made can seem unstable, most of all where that element is among its competing phases.", "r²SCAN can give a metal moments that are too large, or that the real one lacks, and can choose the wrong order."], "caution": "The crystal's structure or ground state is in some doubt; see the notes after the results.", "values": {"anisotropy_constant_MJ_per_m3": null, "orbital_moments_μB": {"spins along a": {"Fe": 0.047}}}, "structure": {"cell": {"a": 7.552}, "sites": [["Ca", "6b", 0, 0.5, 0.5], ["Fe", "8c", 0.1128, 0.1128, 0.1128], ["Ga", "8c", 0.2981, 0.2981, 0.2981]], "relaxed_in": "r²SCAN", "starting_structure": "a calculated one from the Open Quantum Materials Database"}, "ground_state": {"method": "r²SCAN", "program": "dft", "energy_above_hull_meV_per_atom": 137, "magnetic_order": "antiferromagnetic", "kind_of_order_is_decided_in_this_method": false}, "notes_on_the_results": {"notes": ["In the calculated order, spins are parallel out to 2.41 Å, and opposed in all of the Fe–Fe pairs at 4.78 Å and in none at 6.09 Å. The real crystal's pattern can be another.", "Spin–orbit coupling is added to the collinear state by second variation. In r²SCAN the spin moments within atomic spheres are Fe ±2.64 μB.", "The crystal and its order are cubic, so to second order in the coupling no direction is favoured. The fourth-order constant that is left isn't calculated. In a metal it is usually some hundredths of a MJ/m³, but can be much more where an atom has a large orbital moment.", "The remaining notes are on the crystal's structure and ground state.", "The magnetic order is undecided, since the lowest states are too close to rank with confidence."]}, "run_times": {"this_property": ["r²SCAN single point with force-theorem magnetic anisotropy (22 atoms, 5×5×5 k-mesh, spin-polarised): 89 s on 16 vCPUs (AMD EPYC)."]}}